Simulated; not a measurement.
{"formula": "La(HSO4)3", "space_group": "P6_3", "property": "relaxed structure and formation energy", "method": {"name": "r²SCAN", "program": "dft", "known_error": "On oxides and halides in our tests, it missed measured formation enthalpies by 0.07 eV per atom and volumes by 1% on average. Its competing phases and elements may have used any of our builds. Put on one zero, their energies agreed within 0.13 meV per atom in nine of ten, but about one magnetic run in fifty ended in another state."}, "notes": ["The hull is built from a list of measured and predicted phases of these elements, in the same method. Most of those were relaxed by a learned potential and then loosely by DFT, which in a few left the potential's cell as it was.", "A label such as O1 counts that element's sites, in the structure's order.", "Our list of phases has no other structure of this formula, so none was compared.", "The relaxed crystal is itself among the listed phases, one from the Materials Project.", "The gap in r²SCAN is typically 20 to 30% too narrow, by our tests."], "values": {"formation_energy_eV_per_atom": -1.722, "energy_above_hull_meV_per_atom": 0, "cohesive_energy_eV_per_atom": 4.56, "band_gap_eV": 5.2, "gap_is_direct": false, "least_direct_gap_eV": 5.21, "density_g_per_cm3": 3.1, "volume_Å3_per_atom": 12.12, "magnetic_order": "none", "dimensions_of_bonding": 3, "is_polar": true, "nearest_neighbours_Å": {"H–O": 0.98, "S–O": 1.45, "La–O": 2.49}, "neighbours": {"La": "9 O (3 at 2.49, 3 at 2.53 and 3 at 2.62 Å) [LaO₉ tricapped trigonal prism]", "H": "1 O at 0.98 Å, facing 1 O at 1.92 Å (O–H···O 152°)", "S": "4 O (2 at 1.45, 1 at 1.47 and 1 at 1.57 Å)", "O1": "1 H at 0.98 Å and 1 S at 1.57 Å", "O2, O3 and O4": "1 S at 1.45 to 1.47 Å and 1 La at 2.49 to 2.62 Å"}, "lowest_mixture_of_other_formulas": [{"formula": "La(S2O7)(HSO4)", "space_group": "P2_1/c", "share_of_atoms": 0.505, "formation_energy_eV_per_atom": -1.829, "structure_is_by_analogy": true}, {"formula": "(H3O)HSO4", "space_group": "P2_1/c", "share_of_atoms": 0.316, "formation_energy_eV_per_atom": -1.178, "structure_is_from": "the Materials Project"}, {"formula": "La2(SO4)3", "space_group": "C2/c", "share_of_atoms": 0.179, "formation_energy_eV_per_atom": -2.341, "structure_is_by_analogy": true}], "energy_above_that_mixture_meV_per_atom": -7}, "structure": {"cell": {"a": 9.468, "c": 5.931}, "sites": [["La", "2b", "1/3", "2/3", 0.0015], ["H", "6c", 0.0803, 0.2447, 0.1306], ["S", "6c", 0.0946, 0.7002, 0.5061], ["O", "6c", 0.0081, 0.8049, 0.5192], ["O", "6c", 0.0294, 0.4708, 0.0039], ["O", "6c", 0.1861, 0.757, 0.2945], ["O", "6c", 0.2026, 0.7447, 0.6998]], "relaxed_in": "r²SCAN", "before_relaxation": {"source": "a calculated one from the Materials Project", "space_group": "P6_3", "cell": {"a": 9.613, "c": 6.003}, "sites": [["La", "2b", "1/3", "2/3", 0], ["H", "6c", 0.0671, 0.2239, 0.1135], ["S", "6c", 0.0952, 0.6988, 0.5049], ["O", "6c", 0.0182, 0.8128, 0.4999], ["O", "6c", 0.0351, 0.4672, 0.0051], ["O", "6c", 0.1911, 0.7489, 0.2999], ["O", "6c", 0.1943, 0.7411, 0.7056]]}}, "notes_on_the_results": {"notes": ["DFT reaches this structure both by itself and after a learned potential has taken the relaxation's first steps. No distortion of lower symmetry was looked for, except any that an order of spins or orbitals brings, so the crystal may be unstable against one.", "Through its 9 O, La shares corners with 9 S. Through its 4 O, S shares corners with 3 La.", "The formation energy is relative to double hcp La, H₂ molecules, orthorhombic S₈ and O₂ molecules.", "No moments survive from a start with parallel spins.", "The band gap is indirect, from K to Γ. The least direct gap lies at K."]}, "run_times": {"relaxation_and_ground_state": ["The learned potential PET-MAD, first guess at the structure, which DFT may not use (38 atoms): 14 s on 4 vCPUs (Intel Xeon).", "r²SCAN single point, 3 runs (38 atoms): from 8 s (36 k-points, spin-polarised) to 28 s (112 k-points) on 16 vCPUs, summing to 54 s.", "r²SCAN relaxation, 2 runs (38 atoms, 8 steps): 16 s (16 k-points) and 20 s (36 k-points) on 16 vCPUs (Intel Xeon).", "r²SCAN single point with band energies, 2 runs (38 atoms, 36 k-points): 16 s (bands at 25 k-points) and 44 s (bands at 53 k-points) on 16 vCPUs (Intel Xeon).", "Together these used 41 vCPU-minutes."]}}